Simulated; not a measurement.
{"formula": "Sr2Cu2ZnO2Se2", "space_group": "I4/mmm", "property": "relaxed structure and formation energy", "method": {"name": "r²SCAN", "program": "dft", "known_error": "On compounds other than oxides and halides in our tests, it missed measured formation enthalpies by 0.06 eV per atom and volumes by 1.6% on average. Its competing phases and elements may have used any of our builds. Put on one zero, their energies agreed within 0.13 meV per atom in nine of ten, but about one magnetic run in fifty ended in another state."}, "notes": ["A learned potential took the relaxation's first steps, and DFT finished it. No distortion of lower symmetry was looked for, except any that an order of spins or orbitals brings, so the crystal may be unstable against one.", "The hull is built from a list of measured and predicted phases of these elements, in the same method. Most of those were relaxed by a learned potential and then loosely by DFT, which in a few left the potential's cell as it was.", "In our tests the cohesive energies of 22 transition metals missed by 0.4 eV per atom on average, and a compound carries its elements' errors in proportion.", "Our list of phases has no other structure of this formula, so none was compared.", "r²SCAN binds monovalent Cu in oxides too weakly against divalent Cu and the metal, by about 0.1 eV for each Cu atom in our test against measurement. So it makes Cu₂O unstable against CuO and Cu, though the real one is stable.", "r²SCAN puts Cu's and Ag's filled d levels too high, so such a compound's gap is typically 0.6 to 1.1 eV too narrow, and can close."], "values": {"formation_energy_eV_per_atom": -1.61, "energy_above_hull_meV_per_atom": 20, "cohesive_energy_eV_per_atom": 4.23, "band_gap_eV": 1.15, "gap_is_direct": true, "least_direct_gap_eV": 1.15, "density_g_per_cm3": 6.12, "volume_Å3_per_atom": 16.81, "magnetic_order": "none", "dimensions_of_bonding": 3, "is_polar": false, "nearest_neighbours_Å": {"Zn–O": 2.03, "Cu–Se": 2.51, "Sr–O": 2.59}, "neighbours": {"Sr": "4 O at 2.59 Å, 4 Se at 3.24 Å and 1 Sr at 3.24 Å [SrO₄Se₄ square antiprism]", "Cu": "4 Se at 2.51 Å and 4 Cu at 2.86 Å [CuSe₄ tetrahedron]", "Zn": "4 O at 2.03 Å and 2 Se at 3.13 Å [ZnO₄Se₂ octahedron, uneven bonds]", "O": "2 Zn at 2.03 Å (180° apart) and 4 Sr at 2.59 Å", "Se": "4 Cu at 2.51 Å, 1 Zn at 3.13 Å and 4 Sr at 3.24 Å"}, "shortest_distances_of_other_pairs_Å": {"Sr–Zn": 3.29, "Sr–Cu": 3.61}, "lowest_mixture_of_other_formulas": [{"formula": "Sr2Cu3O2Se2", "space_group": "I4/mmm", "share_of_atoms": 0.5, "formation_energy_eV_per_atom": -1.478, "structure_is_from": "Alexandria"}, {"formula": "ZnO", "space_group": "P6_3mc", "share_of_atoms": 0.222, "formation_energy_eV_per_atom": -1.636, "structure_is_from": "the Materials Project"}, {"formula": "SrSe", "space_group": "Fm-3m", "share_of_atoms": 0.222, "formation_energy_eV_per_atom": -2.376, "structure_is_from": "the Materials Project"}, {"formula": "Cu", "share_of_atoms": 0.056}], "energy_above_that_mixture_meV_per_atom": 20}, "measured": ["Measured: band gap 2.16 eV (powder, diffuse reflectance).", "Measured: band gap 2.2 eV."], "structure": {"cell": {"a": 4.051, "c": 18.444}, "sites": [["Sr", "4e", 0, 0, 0.4121], ["Cu", "4d", 0, 0.5, 0.25], ["Zn", "2a", 0, 0, 0], ["O", "4c", 0, 0.5, 0], ["Se", "4e", 0, 0, 0.1699]], "relaxed_in": "r²SCAN", "before_relaxation": {"source": "a calculated one from the Alexandria database", "space_group": "I4/mmm", "cell": {"a": 4.097, "c": 18.51}, "sites": [["Sr", "4e", 0, 0, 0.4116], ["Cu", "4d", 0, 0.5, 0.25], ["Zn", "2a", 0, 0, 0], ["O", "4c", 0, 0.5, 0], ["Se", "4e", 0, 0, 0.1699]]}}, "notes_on_the_results": {"notes": ["Through its 4 O and 4 Se, Sr shares faces with 5 Sr and 4 Zn, edges with 4 Cu, and corners with 8 Sr and 8 Cu. Through its 4 Se, Cu shares edges with 4 Sr and 4 Cu, and corners with 8 Sr, 4 Cu (Cu–Se–Cu 108°) and 4 Zn. Through its 4 O and 2 Se, Zn shares faces with 8 Sr, and corners with 8 Cu and 4 Zn (Zn–O–Zn 180°).", "The formation energy is relative to fcc Sr (ferromagnetic in r²SCAN, unlike the real metal; the moments lower that metal by about 8 meV per Sr atom), fcc Cu, hcp Zn, O₂ molecules and trigonal Se.", "No moments survive from a start with parallel spins.", "The band gap is direct, at Γ."]}, "run_times": {"relaxation_and_ground_state": ["The learned potential PET-MAD, first guess at the structure, which DFT may not use (9 atoms): 18 s on 4 vCPUs (AMD EPYC).", "r²SCAN single point, 2 runs (9 atoms): 9 s (243 k-points) and 16 s (64 k-points, spin-polarised) on 4 vCPUs (AMD EPYC).", "r²SCAN relaxation (9 atoms, 64 k-points, 4 steps): 15 s on 4 vCPUs (AMD EPYC).", "r²SCAN single point with band energies, 4 runs (9 atoms, 64 k-points): from 7 s (bands at 6 k-points) to 12 s (bands at 54 k-points) on 4 vCPUs (AMD EPYC), summing to 39 s.", "Together these used 6.5 vCPU-minutes."]}}